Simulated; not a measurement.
{"formula": "HfGeO4", "space_group": "I4_1/amd", "property": "Seebeck coefficient against doping and temperature", "of": {"carriers": "holes"}, "method": {"name": "Boltzmann equation at a constant relaxation time, on HSE06's bands with spin–orbit coupling, as our own script fitted them to its levels and r²SCAN's", "program": "The DFT code and BoltzTraP2 26.3.1", "known_error": "In our only tests with gaps over 1 eV in r²SCAN, on three oxides and TiCoSb, whose gaps reach 2.2 eV, it fell short of all 14 measured coefficients, typically by a third."}, "notes": ["BoltzTraP2 interpolated the bands from 136 k-points that symmetry leaves distinct, and misses further points near the edges by about 2 meV.", "Each mass is that of one parabolic band with as many holes and the same conductivity or Seebeck coefficient.", "The values without an axis are for grains of all orientations side by side.", "While one sign of carrier conducts, the coefficient depends on how the relaxation time changes with energy, and not on its length. The second set of values has scattering in proportion to the density of states, which in doped crystals missed measurements by more, nearly always falling short, and sometimes had the wrong sign.", "Doping only moves the Fermi level in the static crystal's bands, which is crude at 10²¹ per cm³. Phonon drag and polarons are left out, and whether the crystal can be so doped or so heated isn't calculated.", "The remaining notes are on the crystal's structure and ground state.", "The gap in r²SCAN is typically 20 to 30% too narrow, by our tests."], "caution": "Some of these results are doubtful; see the notes after them.", "values": {"net_doping_per_cm3": [1e+18, 1e+19, 1e+20, 1e+21], "seebeck_coefficient_microvolt_per_K": {"300 K": [734, 536, 341, 160], "600 K": [819, 620, 423, 228], "900 K": [861, 663, 464, 268]}, "seebeck_coefficient_with_scattering_by_density_of_states_microvolt_per_K": {"300 K": [645, 447, 256, 105], "600 K": [758, 560, 363, 179], "900 K": [812, 614, 416, 223]}, "seebeck_coefficient_by_axis_microvolt_per_K": {"a": {"300 K": [730, 532, 337, 158], "600 K": [814, 616, 418, 224], "900 K": [854, 656, 458, 261]}, "c": {"300 K": [754, 556, 359, 168], "600 K": [838, 640, 442, 248], "900 K": [886, 688, 490, 294]}}, "conductivity_over_relaxation_time_1e18_per_ohm_m_s": {"300 K": [0.012, 0.12, 1.2, 12], "600 K": [0.011, 0.11, 1.1, 10], "900 K": [0.0091, 0.091, 0.91, 8.8]}, "conductivity_over_relaxation_time_by_axis_1e18_per_ohm_m_s": {"a": {"300 K": [0.015, 0.15, 1.5, 15], "600 K": [0.013, 0.13, 1.3, 12], "900 K": [0.011, 0.11, 1.1, 10]}, "c": {"300 K": [0.0061, 0.061, 0.62, 6.5], "600 K": [0.0061, 0.061, 0.61, 6.0], "900 K": [0.0057, 0.057, 0.57, 5.7]}}, "fermi_level_below_the_valence_band_top_eV": {"300 K": [-0.15, -0.09, -0.03, 0.05], "600 K": [-0.36, -0.24, -0.12, 0.01], "900 K": [-0.6, -0.42, -0.24, -0.05]}, "conductivity_mass_in_electron_masses": {"300 K": [2.3, 2.3, 2.3, 2.3], "600 K": [2.6, 2.6, 2.6, 2.7], "900 K": [3.1, 3.1, 3.1, 3.2]}, "seebeck_mass_in_electron_masses": {"300 K": [6.5, 6.5, 6.5, 6.7], "600 K": [6.2, 6.2, 6.2, 6.1], "900 K": [5.7, 5.7, 5.7, 5.6]}, "highest_power_factor_over_relaxation_time_1e10_W_per_m_K2_s": {"300 K": 31, "600 K": 54, "900 K": 63}, "doping_at_that_power_factor_per_cm3": {"300 K": 1e+21, "600 K": 1e+21, "900 K": 1e+21}, "seebeck_coefficient_at_that_power_factor_microvolt_per_K": {"300 K": 160, "600 K": 228, "900 K": 268}, "gap_of_these_bands_eV": 6.25}, "structure": {"origin_choice": 2, "cell": {"a": 6.671, "c": 6.258}, "sites": [["Hf", "4a", 0, 0.75, 0.125], ["Ge", "4b", 0, 0.25, 0.375], ["O", "16h", 0, 0.0624, 0.1814]], "relaxed_in": "r²SCAN", "starting_structure": "a calculated one from the Open Quantum Materials Database"}, "ground_state": {"method": "r²SCAN", "program": "dft", "energy_above_hull_meV_per_atom": 20, "magnetic_order": "none"}, "notes_on_the_results": {"notes": ["The bands are r²SCAN's, corrected by a fit to HSE06's own levels at 36 k-points. Near the edges the fit misses a point that is left out of it by about 7 meV, on average.", "The bands have a gap of 6.25 eV, against a gap of 5.06 eV in r²SCAN with spin–orbit coupling.", "Within 0.3 eV of their top, the valence bands have maxima at Γ (one valley), at the zone-boundary point k = (0.5, 0, 0.5) (4 valleys, 0.03 eV lower), at Γ (one valley, 0.05 eV lower), at Γ (one valley, 0.12 eV lower) and further off at other points. Here k is in the reciprocal axes of the conventional cell. Valleys with a barrier of under 15 meV between them count as one.", "The highest power factor is sought among the dopings of 10¹⁷ to 10²¹ per cm³ that give the coefficient the carriers' own sign, and leave the Fermi level within 0.5 eV of the gap. At 300, 600 and 900 K it is still rising at one of those limits.", "The remaining notes are on the crystal's structure and ground state.", "The crystal lies 20 meV per atom above another structure of this formula, a measured one (COD 1001684) in space group I4_1/a."]}, "run_times": {"this_property": ["r²SCAN+SOC single point with band energies, 3 runs (12 atoms, 4×4×4 k-mesh): from 6 s (bands at 16 k-points) to 22 s (bands at 101 k-points) on 16 vCPUs (AMD EPYC), summing to 42 s.", "r²SCAN+SOC single point with band energies, 3 runs (12 atoms, 4×4×4 k-mesh): from 16 s (bands at 6 k-points) to 19 s (bands at 10 k-points) on 4 vCPUs (AMD EPYC), summing to 52 s.", "Gaussian-process model of a hybrid's correction to the bands, 3 runs: 1 to 2 s each on 4 vCPUs (AMD EPYC), summing to 5 s.", "HSE06+SOC single point with band energies, 2 runs (12 atoms, 3×3×3 k-mesh, light settings): 45 s (bands at 12 k-points) and 65 s (bands at 18 k-points) on 16 vCPUs (AMD EPYC).", "BoltzTraP2, band interpolation and Boltzmann transport (12 atoms, 10 bands, 136 irreducible k-points): 7 s on 4 vCPUs (AMD EPYC).", "BoltzTraP2, band interpolation and search for valleys (12 atoms, 10 bands, 136 irreducible k-points): 3 s on 4 vCPUs (AMD EPYC).", "Together these used 45 vCPU-minutes."]}}